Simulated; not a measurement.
{"formula": "K2TlNpO5", "space_group": "Immm", "property": "electric field gradients and quadrupole couplings", "method": {"name": "r²SCAN", "program": "dft", "known_error": "In our tests on 74 crystals, 83 quadrupole couplings of various elements lay typically 10% from the measured ones, and within 25% four times in five, though small ones can be far off."}, "notes": ["The gradients are for atoms at rest. Vzz is the tensor's principal value of largest size. A coupling is the size of eQVzz/h, for the isotope's tabulated quadrupole moment Q (Stone, IAEA, INDC(NDS)-0833, 2021). A site's number counts its element's sites in the structure's order. The gradients are calculated with harder PAW data than usual, which can change the gradients at elements other than Np by about a tenth.", "Spin–orbit coupling is left out, which can move the gradients at and beside Tl and Np. In our tests it moved some heavy elements' by next to nothing, and Bi's in Bi₂Se₃ by over half.", "The remaining notes are on the crystal's structure and ground state.", "Where empty 5f levels set the gap, that in r²SCAN can be far narrower than a hybrid functional's, and we haven't tested it against measurement.", "With spin–orbit coupling a gap in r²SCAN is usually too narrow, so it needn't be nearer the real one than the gap without."], "structure": {"cell": {"a": 4.325, "b": 6.255, "c": 12.278}, "sites": [["K", "4i", 0, 0, 0.2744], ["Tl", "2b", 0, 0.5, 0.5], ["Np", "2d", 0.5, 0, 0.5], ["O", "2c", 0.5, 0.5, 0], ["O", "8l", 0, 0.2835, 0.1138]], "relaxed_in": "r²SCAN", "starting_structure": "a calculated one from the Alexandria database"}, "values": {"sites": {"K": {"Vzz_1e21_V_per_m2": -2.66, "asymmetry": 0.4, "isotope": "39K", "quadrupole_coupling_size_MHz": 3.88, "highest_NQR_line_MHz": 1.99}, "Tl": {"Vzz_1e21_V_per_m2": 9.48, "asymmetry": 0.48}, "Np": {"Vzz_1e21_V_per_m2": -49.6, "asymmetry": 0.03, "Vzz_axis": "along a (towards a neighbouring O)"}, "O1": {"Vzz_1e21_V_per_m2": 3.53, "asymmetry": 0.65, "isotope": "17O", "quadrupole_coupling_size_MHz": 2.19, "highest_NQR_line_MHz": 0.613}, "O2": {"Vzz_1e21_V_per_m2": 2.97, "asymmetry": 0.78, "isotope": "17O", "quadrupole_coupling_size_MHz": 1.84, "highest_NQR_line_MHz": 0.504}}}, "ground_state": {"method": "r²SCAN", "program": "dft", "energy_above_hull_meV_per_atom": 98, "magnetic_order": "none"}, "run_times": {"this_property": ["r²SCAN single point with electric field gradients (9 atoms, 243 k-points, 800 eV cutoff): 2.3 min on 4 vCPUs (Intel Xeon)."]}}